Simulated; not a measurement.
{"formula": "Mn5VO12", "space_group": "C2/m", "property": "orbital make-up of the electronic states", "method": {"name": "r²SCAN+U+rVV10 (U = 1.7 eV on Mn and 1 eV on V), with Löwdin's projections of the states", "program": "our DFT code", "known_error": "In our tests on eleven compounds of Cr to Ni, VASP's U, which acts on other orbitals than our DFT code's, gave the d states 1 to 9 points more of the valence edge, in one made the lowest empty state another band's, and moved the d states' centre up by up to 0.4 eV and the anion's p down by up to 0.6 in the five where those were compared, while another choice of orbitals often changes a share by 10 to 60% of itself."}, "notes": ["Our DFT code projects the states on free atoms' orbitals, made orthogonal by Löwdin's method, and our own script averages over energy, so counts and shares are approximate.", "A shell's centre is the mean energy of the middle 80% of its filled states, over all its element's atoms, and its marks are the means around their 10% and 90% points. Its count includes its share of the bonds, so a formally empty shell has one too.", "What a shell has below the lowest energy that is counted, as in the 2s bands of N, O and F, is left out, so its count can be short.", "Energies are from the valence-band top, and states are counted down to −12 eV. A shell may have gaps between its marks, so its centre is a mean and needn't be a level. Weight in a distant band can pull a mark far out, and the centre too.", "The U lowers the filled states of the shell that it acts on and raises the empty ones, so these figures depend on its size.", "The shares of the highest filled and the lowest empty state are means over any states that are degenerate with them. Those within 0.3 eV can differ, since a flatter band nearby can outweigh that state.", "The rest of the states lies in shells that aren't named, such as most elements' outer s, or in no orbital, as between the atoms. Most metals' empty p shells aren't projected on, so their neighbours' counts and shares take in part of that weight.", "The remaining notes are on the crystal's structure and ground state.", "In our tests on oxides, the gap in r²SCAN with a U missed measured ones by 0.5 eV on average, and was about as often too wide as too narrow.", "r²SCAN+U+rVV10 can choose the wrong magnetic order, or give one to a crystal that really has none."], "caution": "The crystal's structure or ground state is in some doubt; see the notes after the results.", "values": {"filled_shells": {"Mn 3d": {"electrons_per_atom": 4.8, "centre_eV": -4.79, "lower_mark_eV": -6.9, "upper_mark_eV": -2.3}, "V 3d": {"electrons_per_atom": 2.9, "centre_eV": -3.58, "lower_mark_eV": -6.2, "upper_mark_eV": -0.1}, "O 2p": {"electrons_per_atom": 4.8, "centre_eV": -3.81, "lower_mark_eV": -6.2, "upper_mark_eV": -1.7}}, "shares_within_0.3_eV_of_the_valence_band_top_percent": {"V 3d": 61, "O 2p": 30, "Mn 3d": 6, "the rest": 3}, "shares_within_0.3_eV_of_the_conduction_band_bottom_percent": {"V 3d": 52, "O 2p": 23, "Mn 3d": 21, "the rest": 4}, "shares_of_the_highest_filled_state_percent": {"V 3d": 58, "O 2p": 33, "Mn 3d": 6, "the rest": 3}, "shares_of_the_lowest_empty_state_percent": {"Mn 3d": 39, "V 3d": 32, "O 2p": 22, "the rest": 7}, "other_spins_edge_below_the_valence_band_top_eV": 1.12, "other_spins_edge_above_the_conduction_band_bottom_eV": 0.63, "top_and_bottom_have_opposite_spins": false}, "structure": {"cell": {"a": 4.954, "b": 8.668, "c": 8.963, "beta": 79.86}, "sites": [["Mn", "2a", 0, 0, 0], ["Mn", "4g", 0, 0.3333, 0], ["Mn", "4h", 0, 0.1679, 0.5], ["V", "2d", 0, 0.5, 0.5], ["O", "4i", 0.2048, 0, 0.3938], ["O", "4i", 0.3679, 0, 0.8932], ["O", "8j", 0.2012, 0.3285, 0.3914], ["O", "8j", 0.1322, 0.1666, 0.1066]], "relaxed_in": "r²SCAN+U+rVV10 (U = 1.7 eV on Mn and 1 eV on V)", "starting_structure": "a calculated one from the Materials Project"}, "ground_state": {"method": "r²SCAN+U+rVV10", "program": "our DFT code", "energy_above_hull_meV_per_atom": 117, "magnetic_order": "ferromagnetic", "kind_of_order_is_decided_in_this_method": false}, "notes_on_the_results": {"notes": ["The remaining notes are on the crystal's structure and ground state.", "The magnetic order is undecided, since the lowest states are too close to rank with confidence.", "The electrons with a U may settle in several states, and this is the lowest that a search found in this cell."]}, "run_times": {"this_property": ["Our DFT code, r²SCAN+U+rVV10 single point with density of states (18 atoms, 196 k-points, 1,183-point k-mesh for the density of states, spin-polarised): 2.6 min on 16 vCPUs (AMD EPYC)."]}}